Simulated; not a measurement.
{"formula": "Rb3Np2ZrS6", "space_group": "C2/m", "property": "band gap", "method": {"name": "HSE06, without phonons or spin–orbit coupling", "program": "dft", "known_error": "We have no test on such magnets, and in our tests on four magnetic dioxides of actinides HSE06 missed the measured gap by 0.3 eV on average."}, "notes": ["Whether the gap is direct is judged in the zone of the magnetic cell, which is twice as large as the crystal's primitive cell and folds its bands.", "HSE06 with spin–orbit coupling isn't set up here for magnets.", "Spin–orbit coupling, which is left out, splits a partly filled f shell, and may change this gap markedly.", "The remaining notes are on the crystal's structure and ground state.", "A partly filled 5f shell has several states in r²SCAN, and a calculation can end in one that is up to 0.1 eV per atom above the lowest, with another gap and another ranking of the magnetic orders. In our tests, r²SCAN's volumes for metals with moments on uranium, plutonium or americium ran from 6% too small to 15% too large.", "The ground state's moments on neptunium are the spins alone, without the orbital moments that spin–orbit coupling brings. The real moments on neptunium, and their order, may be quite different, and in many such metals they vanish.", "DFT can miss strong correlation in the 5f bands of neptunium, so the real states at the Fermi level may be quite different.", "r²SCAN+rVV10 can give a metal moments that are too large, or that the real one lacks, and can choose the wrong order."], "caution": "The crystal's structure or ground state is in some doubt; see the notes after the results.", "structure": {"cell": {"a": 7.003, "b": 12.046, "c": 7.971, "beta": 106.67}, "sites": [["Rb", "2a", 0, 0, 0], ["Rb", "4g", 0, 0.3305, 0], ["Np", "4h", 0, 0.1694, 0.5], ["Zr", "2d", 0, 0.5, 0.5], ["S", "4i", 0.2522, 0, 0.6943], ["S", "8j", 0.2251, 0.3421, 0.696]], "relaxed_in": "r²SCAN+rVV10", "starting_structure": "a calculated one from the Alexandria database"}, "values": {"band_gap_eV": 0.16, "gap_type": "indirect", "least_direct_gap_eV": 0.31, "band_gap_with_spin_orbit_eV": null}, "ground_state": {"method": "r²SCAN+rVV10", "program": "dft", "energy_above_hull_meV_per_atom": 31, "band_gap_eV": 0.0, "band_gap_with_spin_orbit_eV": 0.0, "magnetic_order": "antiferromagnetic", "kind_of_order_is_decided_in_this_method": false}, "notes_on_the_results": {"notes": ["The remaining notes are on the crystal's structure and ground state.", "The magnetic order is undecided, since the lowest states are too close to rank with confidence."]}, "run_times": {"this_property": ["HSE06 single point with band energies, 3 runs (24 atoms, 30 k-points, spin-polarised): from 38 min to 60 min (both of those: bands at 6 k-points) on 32 vCPUs (Intel Xeon), summing to 2.4 h.", "PBEsol+U single point, 2 runs (24 atoms, 9 k-points, spin-polarised): 23 to 82 s each on 4 vCPUs (Intel Xeon).", "PBEsol+U single point (24 atoms, 9 k-points, spin-polarised): 2.4 min on 16 vCPUs (Intel Xeon).", "PBEsol+U search for the lowest filling of the orbitals (24 atoms, 9 k-points, spin-polarised, light settings): 2.6 min on 4 vCPUs (Intel Xeon).", "Together these used 79 vCPU-hours."]}}